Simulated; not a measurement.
{"subject": "Segregation of Co to the coincidence interface of Ru(0001) with two sheets of graphene", "series": ["Guests at the coincidence interface of Ru(0001) with two sheets of graphene, in which the guest changes", "Co at the interfaces of Ru (hcp), in which the other material or the faces that meet changes"], "method": "Plane-wave PAW r²SCAN+rVV10, at a cutoff of 510 eV, with no spin–orbit coupling, zero-point energy or entropy. The periodic cell has 155 sites and one guest for every 0.82 nm² of the interface, 9.7 Å from its images. Its size is fixed, and its second interface, whose atoms are held, is 15.4 Å away across the Ru. The learned potential PET-OMAT proposed forms at the interface from 25 starts. r²SCAN+rVV10 relaxed 6 of those forms, mostly the likeliest to be lowest. The perfect crystal, in a cell of 96 sites, was searched likewise. The starts had the guest both on sites and in holes, and an atom that it replaces goes to the perfect crystal. A guest beside a vacancy wasn't tried, and a large one may lie lower there. Nor was it tried on the sites of the C or inside that, where it may lie lower. Relaxations ran to 0.015 eV/Å, looser than the program's default, on 6 k-points with a Gaussian smearing of 0.25 eV. Each energy is a single point on 31 k-points, at a smearing of 0.15 eV, with a search for lower electronic states, extrapolated to no smearing. In those the program solves a few k-points and interpolates to the rest, which isn't its default, and the search's trials take a coarser mesh. The other cells' meshes are about as dense. The other methods are such single points on r²SCAN+rVV10's lowest structures, scaled to their own volume of Ru: rev-vdW-DF2 (390 eV, lengths × 1.0054) and RPBE+D4 (390 eV, lengths × 1.0022). Neighbours are an element's atoms up to 1.25 times as far as its nearest. A segregation energy is a form's energy less that of the guest's lowest form in the perfect crystal, so a negative one means that the interface binds it. Whether the guest would dissolve or precipitate isn't tested.", "known_errors": "In our tests on 6 cases at interfaces, twice the area moved the lowest segregation energy by 0.04 eV on average (8% of the mean size, and at most 0.11 eV), and the change in the work of separation by 0.07 eV on average (8% of the mean size, and at most 0.18 eV). Harder searches on other potentials found a form over 0.05 eV lower, in the bulk or at the interface, in none of 20 random cases, and on the faces in 4 of 20. None of those tests had a compound wire or SiO2. ", "lab_check": "Too few measurements could be compared to pass or fail our segregation energies at interfaces. Against the only one, a loosely measured enthalpy at Al's interface with Al₂O₃, r²SCAN bound the guest too weakly, by 57% of the measured size.", "clean_interface": {"method": "r²SCAN+rVV10", "surface_cells_of_wire_and_partner": [13, 16], "angle_between_their_shortest_lattice_vectors_deg": 13.9, "wire_strain_percent": 0, "partner_principal_strains_percent": [-1.0, -1.0], "wire_thickness_A": 15.4, "partner_thickness_A": 6.3, "wire_atoms_in_a_full_layer": 13, "wire_atoms_added_at_the_interface": 0, "wires_outer_layers": [{"atoms": 13, "spacing_from_the_partners_first_layer_A": 2.46}], "pairs_across_the_interface": {"Ru-C": {"shortest_A": 2.22, "within_2.66_A": {"pairs_per_nm2": 19.5, "mean_A": 2.38}}}, "work_of_separation_J_m2": 0.72, "work_of_parting_one_layer_within_the_wire_J_m2": 6.76, "found_by": "learned potentials' searches over translations and the number of the wire's atoms, with the lowest forms relaxed in r²SCAN+rVV10. The orientation and termination were chosen, and the interface was kept sharp."}, "doubts": ["Some of these results are doubtful; see the notes after them."], "in_the_perfect_crystal": [{"form": "in place of Ru", "r²SCAN+rVV10": {"site_without_the_guest": {"neighbours": "12 Ru at a mean 2.66 Å", "Voronoi_volume_A3": 13.4}, "guest_to_neighbours_A": {"Ru": [2.62, 2.62, 2.62, 2.62, 2.62, 2.62, 2.68, 2.68, 2.69, 2.69, 2.69, 2.69]}, "guest_Voronoi_volume_A3": 13.2, "largest_move_of_the_host_A": 0.02, "guest_Bader_charge_e": 0.18, "guest_Hirshfeld_moment_muB": 1.47}, "rev-vdW-DF2": {"guest_Hirshfeld_moment_muB": 0.0}, "RPBE+D4": {"guest_Hirshfeld_moment_muB": 0.0}}], "at_the_interface": [{"form": "in place of Ru, 1.3 Å from the plane (the roomiest site)", "such_places_per_nm2": 3.66, "r²SCAN+rVV10": {"site_without_the_guest": {"neighbours": "9 Ru at a mean 2.64 Å and 8 C at a mean 3.23 Å", "Voronoi_volume_A3": 14.4}, "guest_to_neighbours_A": {"Ru": [2.5, 2.5, 2.51, 2.66, 2.67, 2.67, 2.68, 2.69, 2.69], "C": [3.03, 3.07, 3.21, 3.25, 3.43, 3.44, 3.51, 3.61, 3.76]}, "guest_Voronoi_volume_A3": 14.4, "largest_move_of_the_host_A": 0.09, "guest_Bader_charge_e": 0.24, "guest_Hirshfeld_moment_muB": 1.82, "segregation_energy_eV": -0.57}, "rev-vdW-DF2": {"guest_Hirshfeld_moment_muB": 1.17}, "RPBE+D4": {"guest_Hirshfeld_moment_muB": 1.3}}, {"form": "in place of Ru, 1.2 Å from the plane", "such_places_per_nm2": 3.66, "r²SCAN+rVV10": {"site_without_the_guest": {"neighbours": "3 C at a mean 2.65 Å and 9 Ru at a mean 2.66 Å", "Voronoi_volume_A3": 13.5}, "guest_to_neighbours_A": {"Ru": [2.5, 2.51, 2.51, 2.65, 2.65, 2.68, 2.68, 2.69, 2.71], "C": [2.93, 3.02, 3.15, 3.25, 3.38, 3.45, 3.47, 3.59]}, "guest_Voronoi_volume_A3": 14.2, "largest_move_of_the_host_A": 0.44, "guest_Bader_charge_e": 0.25, "guest_Hirshfeld_moment_muB": 1.8, "segregation_energy_eV": -0.48}}, {"form": "in place of Ru, 1.2 Å from the plane", "such_places_per_nm2": 3.66, "r²SCAN+rVV10": {"site_without_the_guest": {"neighbours": "3 C at a mean 2.52 Å and 9 Ru at a mean 2.67 Å", "Voronoi_volume_A3": 13.1}, "guest_to_neighbours_A": {"Ru": [2.51, 2.51, 2.51, 2.63, 2.66, 2.66, 2.67, 2.68, 2.7], "C": [2.72, 2.8, 3.0, 3.22, 3.27, 3.32, 3.32]}, "guest_Voronoi_volume_A3": 13.6, "largest_move_of_the_host_A": 0.27, "guest_Bader_charge_e": 0.26, "guest_Hirshfeld_moment_muB": 1.74, "segregation_energy_eV": -0.41}}, {"form": "in place of Ru, 1.3 Å from the plane (the tightest site)", "such_places_per_nm2": 1.22, "r²SCAN+rVV10": {"site_without_the_guest": {"neighbours": "4 C at a mean 2.60 Å and 9 Ru at a mean 2.65 Å", "Voronoi_volume_A3": 12.8}, "guest_to_neighbours_A": {"C": [2.1], "Ru": [2.53, 2.54, 2.54, 2.67, 2.68, 2.68, 2.68, 2.68, 2.68]}, "guest_Voronoi_volume_A3": 12.3, "largest_move_of_the_host_A": 0.12, "guest_Bader_charge_e": 0.23, "guest_Hirshfeld_moment_muB": 1.08, "segregation_energy_eV": -0.38}}, {"form": "in place of Ru, 1.2 Å from the plane", "such_places_per_nm2": 3.66, "r²SCAN+rVV10": {"site_without_the_guest": {"neighbours": "3 C at a mean 2.55 Å and 9 Ru at a mean 2.66 Å", "Voronoi_volume_A3": 13.1}, "guest_to_neighbours_A": {"Ru": [2.51, 2.53, 2.53, 2.66, 2.66, 2.67, 2.68, 2.68, 2.72], "C": [2.55, 2.67, 3.0, 3.07, 3.09]}, "guest_Voronoi_volume_A3": 13.3, "largest_move_of_the_host_A": 0.21, "guest_Bader_charge_e": 0.26, "guest_Hirshfeld_moment_muB": 1.71, "segregation_energy_eV": -0.35}}, {"form": "in place of Ru, 3.3 Å from the plane", "such_places_per_nm2": 3.66, "r²SCAN+rVV10": {"site_without_the_guest": {"neighbours": "12 Ru at a mean 2.65 Å", "Voronoi_volume_A3": 13.1}, "guest_to_neighbours_A": {"Ru": [2.5, 2.51, 2.57, 2.61, 2.62, 2.62, 2.67, 2.68, 2.68, 2.69, 2.69, 2.7]}, "guest_Voronoi_volume_A3": 12.8, "largest_move_of_the_host_A": 0.06, "guest_Bader_charge_e": 0.22, "guest_Hirshfeld_moment_muB": 1.52, "segregation_energy_eV": 0.05}}], "lowest_form": {"segregation_energy_eV": {"r²SCAN+rVV10": -0.57, "rev-vdW-DF2": -0.36, "RPBE+D4": -0.36}, "agreement": "The methods agree on the sign. In r²SCAN+rVV10, rev-vdW-DF2 and RPBE+D4 the interface binds the guest. They span 0.21 eV, or 37% of the largest."}, "cohesion": {"method": "The cell is parted between its two materials by 13 Å of vacuum, with a dipole correction, and relaxed. The change in the work of separation is the guest's energy on the faces less that in its lowest form at the interface (Rice and Wang's measure), so a positive one strengthens it and a negative one embrittles it. This is ideal brittle parting, with no plasticity, and it matters only as far as the guest gathers there. r²SCAN+rVV10 relaxed 3 of the potential's forms on the faces. The two materials stay joined at the cell's second interface.", "lab_check": "This sort missed its lab check, of the sign of a guest's effect on adhesion. With the guest in the lowest form that counted on either face, r²SCAN (in some cases r²SCAN+rVV10) had the right sign in 12 of 13 cases where it lowers a measured adhesion, and in 6 of 11 where it raises one (3 of 11 before we found values on oxides' faces unsound, and stopped counting them). With the guest kept on the wire's face those were 9 of 13 and 9 of 11. Most of the measurements are loose, and a bare face can be far more reactive than a real one.", "doubts": ["Some of these results are doubtful; see the notes after them."], "with_the_guest_on_the_face_of_the_wire": {"form": "in place of Ru, in the outermost plane of the face of Ru", "r²SCAN+rVV10": {"site_without_the_guest": {"neighbours": "9 Ru at a mean 2.66 Å"}, "guest_to_neighbours_A": {"Ru": [2.55, 2.55, 2.55, 2.69, 2.69, 2.69, 2.69, 2.69, 2.69]}, "largest_move_of_the_host_A": 0.06, "guest_Bader_charge_e": 0.19, "guest_Hirshfeld_moment_muB": 1.91, "change_in_work_function_eV": -0.05, "segregation_energy_eV": -0.47}, "rev-vdW-DF2": {"guest_Hirshfeld_moment_muB": 1.34}, "RPBE+D4": {"guest_Hirshfeld_moment_muB": 1.43}, "change_in_work_of_separation_eV_per_guest": {"r²SCAN+rVV10": 0.09, "rev-vdW-DF2": 0.12, "RPBE+D4": 0.08}, "at_this_coverage": {"r²SCAN+rVV10": {"J_m2": 0.02, "percent_of_the_clean_work": 2.4}}, "agreement": "The methods agree on the sign. In r²SCAN+rVV10, rev-vdW-DF2 and RPBE+D4 it raises the work of separation of the interface. They span 0.04 eV, or 33% of the largest."}, "with_the_guest_on_the_face_of_the_other_material": {"form": "added, 1.7 Å beyond the outermost plane of the face of C", "r²SCAN+rVV10": {"guest_to_neighbours_A": {"C": [2.24, 2.25, 2.25, 2.26, 2.26, 2.26]}, "largest_move_of_the_host_A": 0.08, "guest_Bader_charge_e": 0.37, "guest_Hirshfeld_moment_muB": 2.62, "change_in_work_function_eV": 0.14, "segregation_energy_eV": 3.43}, "rev-vdW-DF2": {"guest_Hirshfeld_moment_muB": 2.02}, "RPBE+D4": {"guest_Hirshfeld_moment_muB": 2.22}, "change_in_work_of_separation_eV_per_guest": {"r²SCAN+rVV10": 4.0, "rev-vdW-DF2": 4.27, "RPBE+D4": 4.58}, "at_this_coverage": {"r²SCAN+rVV10": {"J_m2": 0.78, "percent_of_the_clean_work": 108.7}}, "agreement": "The methods agree on the sign. In r²SCAN+rVV10, rev-vdW-DF2 and RPBE+D4 it raises the work of this parting, which isn't the easiest. They span 0.58 eV, or 13% of the largest."}, "notes_on_the_results": {"doubts": ["In RPBE+D4, on the faces, the program questioned a state or an energy (dispersion_reference_change)."]}}, "structure": {"about": "The lowest form at the interface, relaxed in r²SCAN+rVV10, in Å, from the guest outwards. The interface is normal to z.", "cell": [[9.439, 2.335, 0.0], [-6.742, 7.006, 0.0], [-5.394, 1.557, 21.679]], "atoms": "Co 0.00 0.00 0.00; Ru -1.34 0.77 -1.96; Ru 1.35 0.76 -1.96; Ru -0.01 -1.56 -1.97; Ru 1.34 2.29 0.07; Ru -1.33 2.31 0.08; Ru 1.31 -2.33 0.10; Ru 2.68 -0.03 0.11; Ru -1.35 -2.32 0.14; Ru -2.69 0.00 0.11; C -0.69 -0.81 2.84; C 0.65 -1.18 2.76; C -1.04 0.55 2.99; C 1.65 -0.21 2.79; C -0.03 1.53 3.07; C 1.32 1.14 2.96; C -1.69 -1.76 2.52; C 0.99 -2.53 2.38; Ru 0.00 3.10 -1.93; Ru -2.68 -1.56 -1.94; Ru 2.69 -1.57 -1.94; C -2.37 0.94 2.76; C 2.98 -0.59 2.44; Ru 0.00 -0.01 -4.07; C -3.05 -1.38 2.43; C -0.37 2.89 2.93; C 2.31 2.12 2.73; C -1.38 -3.13 2.37; C -3.37 -0.02 2.47; C -0.03 -3.52 2.34; C 2.33 -2.95 2.32; C -2.71 2.29 2.66; C 3.35 -1.97 2.35; Ru 4.04 0.78 -1.94; Ru 2.71 3.10 -1.95; Ru -4.04 0.78 -1.94; Ru -2.69 3.11 -1.95; Ru -1.34 -3.90 -1.94; Ru 1.34 -3.90 -1.96; C -1.71 3.26 2.72; C 4.00 0.37 2.39; Ru -4.04 2.36 0.09; Ru 4.07 -2.35 0.14; C 3.66 1.74 2.46; C 0.64 3.85 2.74; C 1.98 3.47 2.67; Ru -1.35 2.33 -4.08; Ru 1.35 2.33 -4.08; Ru -2.70 -0.01 -4.08; Ru 2.70 -0.01 -4.08; Ru -1.35 -2.35 -4.08; Ru 1.35 -2.34 -4.08; C -4.75 0.35 2.36; Ru -5.38 -0.02 0.15; C -4.05 2.68 2.33; Ru 5.39 -0.01 0.07; C 4.69 -2.39 2.42; C 5.37 -0.02 2.29; C -5.09 1.72 2.31; Ru 5.39 -1.57 -1.95; C 0.34 0.18 6.05; C -0.67 -0.79 5.98; Ru 4.05 2.32 -4.07; Ru -4.04 2.33 -4.08; Ru 4.04 -2.34 -4.07; Ru 0.00 -4.68 -4.08; C 1.68 -0.21 5.98; C -0.34 -2.15 5.86; C 0.00 1.55 6.12; C -2.02 -0.40 5.97; C 5.71 -1.41 2.36; C 2.02 -1.57 5.86; Ru -1.35 0.77 -6.21; Ru 1.35 0.77 -6.21; Ru 0.00 -1.57 -6.21; C 1.01 -2.54 5.81; C -1.35 1.94 6.05; C -2.36 0.97 5.98; C 2.70 0.77 5.97; C 1.02 2.52 6.05; Ru 5.40 -0.01 -4.07; C -3.03 -1.37 5.89; C -1.35 -3.13 5.85; C 2.36 2.13 5.98; Ru 0.00 3.11 -6.20; Ru -2.70 -1.56 -6.20; Ru 2.70 -1.56 -6.21; C -2.70 -2.74 5.88; C 3.37 -1.96 5.85; C -1.69 3.30 5.98; C -3.71 1.35 5.86; Ru -6.74 2.29 0.09; C 4.04 0.38 5.89; Ru 6.77 -2.33 0.11; C 0.68 3.88 5.98; C -6.46 2.10 2.34; C -0.67 4.27 5.97; C -4.38 -0.98 5.88; C 4.38 -0.98 5.88; Ru 2.70 3.11 -6.21; Ru 4.05 0.77 -6.21; Ru 1.35 -3.90 -6.21; Ru -4.04 0.77 -6.21; C -4.72 0.38 5.85; C -3.03 3.69 5.86; C -4.04 2.72 5.81; C 7.05 -1.81 2.42; Ru 6.74 -2.34 -4.07; C 5.73 -1.37 5.89; Ru 0.00 -0.01 -8.33; Ru 5.40 -1.56 -6.21; Ru 4.04 -3.90 -6.21; C -6.07 0.77 5.86; C -5.39 3.10 5.77; Ru -1.35 2.33 -8.34; Ru 1.35 2.33 -8.35; Ru -2.70 -0.01 -8.35; Ru 1.35 -2.34 -8.34; Ru 2.70 -0.01 -8.35; Ru -1.35 -2.34 -8.34; C -6.40 2.13 5.81; Ru 0.00 1.55 9.14; Ru -1.35 -0.79 9.16; Ru 1.36 -0.79 9.16; Ru 4.05 2.33 -8.34; Ru 4.05 -2.34 -8.34; Ru 2.70 1.54 9.16; Ru -2.71 1.54 9.16; Ru 2.70 -4.68 -8.34; Ru 5.39 -0.01 -8.35; Ru -1.35 3.89 9.16; C -7.75 2.52 5.86; Ru -2.70 -3.12 9.16; Ru 4.05 -0.79 9.16; Ru -4.05 -0.79 9.16; Ru 8.09 -1.57 -6.21; Ru 1.35 0.77 -10.48; Ru -1.35 0.77 -10.48; Ru 0.00 -1.57 -10.48; Ru -4.04 3.88 9.17; Ru -5.40 1.55 9.17; Ru 2.70 -1.57 -10.48; Ru 6.74 -2.34 -8.34; Ru 2.70 3.10 -10.47; Ru 1.35 -3.90 -10.47; Ru -4.05 0.77 -10.48; Ru 4.05 0.77 -10.48; Ru 4.04 -3.90 -10.47; Ru 5.39 -1.57 -10.48; Ru -6.74 3.88 9.17; Ru -8.09 1.56 9.16; Ru 6.74 0.77 -10.48; Ru 9.44 -2.34 -8.34; Ru 6.74 -3.90 -10.47; Ru 8.09 -1.57 -10.48"}, "notes_on_the_results": {"doubts": ["In RPBE+D4, at the interface, the program questioned a state or an energy (dispersion_reference_change)."]}, "run_times": ["r²SCAN+rVV10 stresses of the perfect crystal, for its lattice, in the DFT code (2 atoms): 25 s on 16 vCPUs (AMD EPYC).", "relaxations with the learned potential PET-OMAT, which propose the guest's sites, 3 runs (96 to 155 atoms): 91 to 224 s each on 16 vCPUs (AMD EPYC, Intel Xeon).", "r²SCAN+rVV10 relaxation, 6 runs (96 to 155 atoms): 101 to 1,645 s each on 8 vCPUs (AMD EPYC, Intel Xeon).", "r²SCAN+rVV10 single point, with a search for lower electronic states, in the DFT code (96 atoms): 1,147 s on 8 vCPUs (Intel Xeon).", "r²SCAN+rVV10 single point, with a search for lower electronic states, in the DFT code, 3 runs (96 to 155 atoms): 855 to 2,260 s each on 16 vCPUs (AMD EPYC, Intel Xeon).", "rev-vdW-DF2 stresses of the perfect crystal, for its lattice, in the DFT code (2 atoms): 16 s on 16 vCPUs (AMD EPYC).", "rev-vdW-DF2 single point, with a search for lower electronic states, in the DFT code (96 atoms): 460 s on 16 vCPUs (Intel Xeon).", "rev-vdW-DF2 single point, with a search for lower electronic states, in the DFT code (96 atoms): 402 s on 8 vCPUs (AMD EPYC).", "RPBE+D4 stresses of the perfect crystal, for its lattice, in the DFT code (2 atoms): 14 s on 16 vCPUs (AMD EPYC).", "RPBE+D4 single point, with a search for lower electronic states, in the DFT code (96 atoms): 689 s on 16 vCPUs (Intel Xeon).", "RPBE+D4 single point, with a search for lower electronic states, in the DFT code (96 atoms): 485 s on 8 vCPUs (AMD EPYC).", "r²SCAN+rVV10 relaxation, 6 runs (155 atoms): 666 to 2,158 s each on 16 vCPUs (AMD EPYC, Intel Xeon).", "r²SCAN+rVV10 single point, with a search for lower electronic states, in the DFT code, 8 runs (155 to 156 atoms): 40 to 165 s each on one H100.", "rev-vdW-DF2 single point, with a search for lower electronic states, in the DFT code, 5 runs (155 to 156 atoms): 26 to 38 s each on one H100.", "RPBE+D4 single point, with a search for lower electronic states, in the DFT code, 5 runs (155 to 156 atoms): 27 to 40 s each on one H100.", "r²SCAN+rVV10 relaxation (155 atoms): 34 s on one H200.", "r²SCAN+rVV10 relaxation, 4 runs (155 to 156 atoms): 32 to 64 s each on one H100."]}